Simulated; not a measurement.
{"formula": "HgCd3Te4", "space_group": "I-42m", "property": "point defect", "of": {"defect": "Li on Hg's site"}, "method": {"name": "r²SCAN+rVV10 supercell at one k-point, searched from several starting structures in PBEsol, corrected for its size, and set against HSE06's band edges", "program": "VASP 6.6.1, with our DFT code for the band edges and the permittivity, and pydefect 0.10.1 for the correction", "known_error": "Twenty-four acceptors' levels were 0.26 eV from measured ones on average, and mostly too deep; formation energies were 0.5 eV off for Schottky and Frenkel pairs, nearly all in halides, and a like calculation of neutral oxygen vacancies was 0.8 eV off."}, "notes": ["Charges from +1 to −1 were calculated, in a supercell of 48 atoms whose images lie 12.2 Å apart. There, at one mean-value k-point, away from Γ, VASP relaxed eight defect structures with PBEsol, and then, with r²SCAN+rVV10, the best at each charge that the defect held. A relaxation stops, often at its first step in the second functional, once it is predicted to gain under 4 meV more in the first or 8 meV in the second, and that gain is counted. One that runs out of steps may have up to 50 meV left. The size correction (after Kumagai and Oba) uses a static permittivity of 12.9.", "The remaining notes are on the crystal's structure and ground state.", "Without spin–orbit coupling, a narrow gap in r²SCAN+rVV10 of a compound of Sb, Te, Hg or Tl can be too wide as well as too narrow.", "With spin–orbit coupling a gap in r²SCAN+rVV10 is usually too narrow, so it needn't be nearer the real one than the gap without."], "caution": "Some of these results are doubtful; see the notes after them.", "structure": {"cell": {"a": 6.518, "c": 13.042}, "sites": [["Hg", "2a", 0, 0, 0], ["Cd", "2b", 0, 0, 0.5], ["Cd", "4d", 0, 0.5, 0.25], ["Te", "8i", 0.2494, 0.2494, 0.3747]], "relaxed_in": "r²SCAN+rVV10", "starting_structure": "a calculated one from the Alexandria database"}, "values": {"host_band_gap_eV": 1.15, "stable_charges": [0, -1], "transition_levels": [{"charges": "0/-1", "above_valence_band_eV": 0.04, "below_conduction_band_eV": 1.11, "kind": "shallow acceptor"}], "formation_energy_with_fermi_level_at_valence_band_top_eV": {"+1": 1.38, "0": 0.77, "-1": 0.81}, "formation_energy_with_fermi_level_in_mid_gap_eV": 0.24, "growth_for_these_energies": {"favours_the_defect": "most", "chemical_potentials_from_elements_at_0_K_eV": {"Li": -1.77, "Hg": -0.32}, "in_equilibrium_with": ["elemental Te", "solid CdTe from the Materials Project", "solid Li₂Te from the Materials Project"]}}, "ground_state": {"method": "r²SCAN+rVV10", "program": "our DFT code", "energy_above_hull_meV_per_atom": 3, "magnetic_order": "none"}, "notes_on_the_results": {"notes": ["Aligned by the mean electrostatic potential, HSE06's valence-band top lies 0.21 eV below r²SCAN+rVV10's, and its conduction-band bottom 0.20 eV above r²SCAN+rVV10's, whose gap is 0.73 eV with the supercell's settings. These values leave out spin–orbit coupling, which narrows the ground state's gap by 0.25 eV. Unless it is said below, a deep level stays put while those edges move, so its depth changes by that edge's shift.", "The level (0/−1) is shallow: no deeper state of its hole was found by a search that began in PBEsol, and a hydrogen-like model with a calculated band mass of 0.51 free-electron masses binds it by roughly 0.041 eV. No positive state was found to be stable in the gap (though the crossing (+1/−1) lies only 0.28 eV inside the valence band).", "At a charge of −1, it has 4 Te at 2.73 Å, where Hg had 4 Te at 2.83 Å.", "At a charge of +1 it or the atoms near it can rearrange, but the best such structure that was found misses being stable by 0.61 eV where it comes nearest: it has 4 Te at 2.60 to 2.76 Å, where Hg had 4 Te at 2.83 Å, and lies 0.5 Å off the site, and 2 Te atoms have moved 0.9 Å off their sites.", "These energies put the crystal 3 meV per atom above its competing phases of other formulas, which is within the functional's error, so it is taken as level with them, which narrows the chemical potentials' range or fixes them.", "With the Fermi level less than 0.33 eV below the conduction-band bottom its energy is below zero, so it would form until it had pushed the Fermi level back.", "Places off the site weren't searched at a charge of −1, and so small an ion may lie lower at one. Only the nearest neighbours are listed, so longer bonds may be left out.", "Another form of this crystal is 1 meV per atom lower, so this one may be unstable to a distortion that this supercell can't hold."]}, "run_times": {"this_property": ["Our DFT code, r²SCAN single point, 2 runs (8 atoms): 5 s (32 k-points) and 15 s (147 k-points) on 4 vCPUs (Intel Xeon 6975P-C).", "Our DFT code, r²SCAN single point with band energies, 3 runs (8 atoms, 75 k-points): from 7 s (bands at 4 k-points) to 22 s (bands at 61 k-points) on 4 vCPUs (AMD EPYC), summing to 49 s.", "Our DFT code, HSE06 single point (8 atoms, 75 k-points): 80 s on 16 vCPUs (Intel Xeon).", "Our DFT code, r²SCAN DFPT Γ-point phonons, permittivity and Born charges with their ground state (8 atoms, 147 k-points, further k-points of its own for the field's response): 69 s on 16 vCPUs (AMD EPYC).", "pydefect, finite-size charge corrections, 7 runs: 2 to 3 s each on 4 vCPUs, summing to 15 s.", "Its runs, timed or not, include those on the perfect crystal, and any on an element, but not those behind its hull of competing phases."]}}